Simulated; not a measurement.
{"formula": "NaNdGa4S8", "space_group": "Fddd", "property": "effective masses", "method": {"name": "r²SCAN without spin–orbit coupling or phonons, as the bare bands' conductivity masses, averaged over each edge's carriers at 300 K", "program": "Our DFT code and BoltzTraP2 26.3.1", "known_error": "We have no test with 4f electrons in the core, and in our tests against HSE06 with spin–orbit coupling, r²SCAN's mean masses were 8% off for the electrons of 12 semiconductors and 13% off for the holes of nine, which were mostly too light."}, "notes": ["A carrier's mass is the harmonic mean over directions.", "The distance to the next band is the least at one k-point, among the states within 0.1 eV of the edge.", "Real 4f levels, which are left out, can lie within the gap, and then take the place of a band edge.", "The remaining notes are on the crystal's structure and ground state.", "Nd is calculated as trivalent, with its 4f electrons held in the core, so their moment and levels are left out. Its PAW file is pslibrary's, regenerated with an added f projector that was set by agreement with VASP.", "The gap in r²SCAN is usually too narrow, but the 4f levels that are left out, above all Pr's and Tb's, can really lie inside a wide gap, and make the real one narrower still."], "structure": {"origin_choice": 2, "cell": {"a": 12.186, "b": 20.318, "c": 20.252}, "sites": [["Na", "16f", 0.125, 0.3716, 0.125], ["Nd", "8a", 0.125, 0.125, 0.125], ["Nd", "8b", 0.125, 0.125, 0.625], ["Ga", "32h", 0.086, 0.2505, 0.3046], ["Ga", "32h", 0.1245, 0.2526, 0.7611], ["S", "32h", 0.0025, 0.2539, 0.4062], ["S", "32h", 0.0039, 0.0846, 0.0022], ["S", "32h", 0.0053, 0.0842, 0.5027], ["S", "32h", 0.0154, -0.0001, 0.669]], "relaxed_in": "r²SCAN", "starting_structure": "a measured one from the Crystallography Open Database"}, "values": {"electron_mass_mₑ": 0.71, "electron_masses_by_direction_mₑ": {"along b": 0.6, "along a": 0.61, "along c": 1.1}, "electron_density_of_states_mass_mₑ": 0.73, "effective_density_of_conduction_states_at_300_K_per_cm3": 1.6e+19, "conduction_bottom_at": "Γ", "distance_to_the_next_conduction_band_eV": 0.5, "hole_mass_mₑ": 1.4, "hole_masses_by_direction_mₑ": {"along b": 0.77, "along a": 2.0, "along c": 2.9}, "hole_density_of_states_mass_mₑ": 2.5, "effective_density_of_valence_states_at_300_K_per_cm3": 1e+20, "valence_top_at": "Γ", "distance_to_the_next_valence_band_eV": 0.0}, "ground_state": {"method": "r²SCAN", "program": "our DFT code", "energy_above_hull_meV_per_atom": 0, "magnetic_order_without_4f_moments": "none"}, "run_times": {"this_property": ["Our DFT code, r²SCAN single point with band energies, 6 runs (56 atoms, 2×2×2 k-mesh): from 23 s (bands at 12 k-points) to 4.7 min (bands at 320 k-points) on 16 vCPUs (AMD EPYC), summing to 15 min.", "BoltzTraP2, band interpolation and Boltzmann transport (56 atoms, 12 bands, 344 irreducible k-points): 5 s on 4 vCPUs (Intel Xeon).", "Together these used 3.9 vCPU-hours."]}}